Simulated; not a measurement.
{"formula": "CsRbHfBr6", "space_group": "P-31c", "property": "electric field gradients and quadrupole couplings", "method": {"name": "r²SCAN+rVV10", "program": "dft", "known_error": "In our tests on 74 crystals, 83 quadrupole couplings of various elements lay typically 10% from the measured ones, and within 25% four times in five, though small ones can be far off."}, "notes": ["The gradients are for atoms at rest. Vzz is the tensor's principal value of largest size. A coupling is the size of eQVzz/h, for the isotope's tabulated quadrupole moment Q (Stone, IAEA, INDC(NDS)-0833, 2021).", "Spin–orbit coupling is left out, which can move the gradients at and beside Hf. In our tests it moved some heavy elements' by next to nothing, and Bi's in Bi₂Se₃ by over half.", "The remaining notes are on the crystal's structure and ground state.", "The gap of a halide in r²SCAN+rVV10 is typically 25 to 35% too narrow, by our tests.", "With spin–orbit coupling a gap in r²SCAN+rVV10 is usually too narrow, so it needn't be nearer the real one than the gap without."], "structure": {"cell": {"a": 8.3, "c": 12.338}, "sites": [["Cs", "2b", 0, 0, 0], ["Rb", "2c", "1/3", "2/3", 0.25], ["Hf", "2d", "2/3", "1/3", 0.25], ["Br", "12i", 0.073, 0.4136, 0.6274]], "relaxed_in": "r²SCAN+rVV10", "starting_structure": "a calculated one from the Alexandria database"}, "values": {"sites": {"Cs": {"Vzz_1e21_V_per_m2": 4.56, "asymmetry": 0.0, "isotope": "133Cs", "quadrupole_coupling_size_MHz": 0.378, "highest_NQR_line_MHz": 0.081}, "Rb": {"Vzz_1e21_V_per_m2": 2.23, "asymmetry": 0.0, "isotope": "87Rb", "quadrupole_coupling_size_MHz": 7.21, "highest_NQR_line_MHz": 3.61}, "Hf": {"Vzz_1e21_V_per_m2": 0.28, "asymmetry": 0.0, "isotope": "177Hf", "quadrupole_coupling_size_MHz": 22.8, "highest_NQR_line_MHz": 4.88}, "Br": {"Vzz_1e21_V_per_m2": 15.8, "asymmetry": 0.12, "Vzz_axis": "towards a neighbouring Hf", "isotope": "79Br", "quadrupole_coupling_size_MHz": 118, "highest_NQR_line_MHz": 59.0}}}, "ground_state": {"method": "r²SCAN+rVV10", "program": "dft", "energy_above_hull_meV_per_atom": 102, "magnetic_order": "none"}, "notes_on_the_results": {"notes": ["Among the atoms of Br, Vzz lies along 6 different directions.", "By Löwdin's projections, Br's p orbital along the axis of Vzz holds 1.71 electrons, and the two across it 1.86 each on average. These counts move charge from anions to cations, so they compare only between sites with like neighbours, and to about 0.03 electron. In our tests an imbalance of under 0.2 electron followed the gradient poorly."]}, "run_times": {"this_property": ["r²SCAN+rVV10 single point with electric field gradients (18 atoms, 75 k-points): 23 s on 16 vCPUs (Intel Xeon).", "r²SCAN+rVV10 single point (18 atoms, 75 k-points): 10 s on 16 vCPUs (AMD EPYC).", "Together these used 8.8 vCPU-minutes."]}}